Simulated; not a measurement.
{"material": "amorphous Ge₂₃Se₃₉Te₃₈", "family": "infrared chalcogenide glasses", "design": {"base": "Se", "second": "Ge", "second_percent": 23, "third": "Te", "third_percent": 38, "fourth": null, "fourth_percent": 0}, "nominal_atomic_percent": {"Ge": 23.0, "Se": 39.0, "Te": 38.0}, "method": "One cell of this glass, which learned potentials quenched from the melt and DFT then relaxed. One cell's values scatter about the glass's. The melts were cooled under a load, which was chosen to bring six trial glasses near their measured densities. So fast a quench leaves more disorder than a real glass has, and the composition may really crystallise or unmix. VASP then calculated the cells in r²SCAN+rVV10 at one k-point, without spin. A cell counts as relaxed if no force is over 0.15 eV/Å. A learned potential proposes how the ions follow a strain or a field, and directions in which it slides are pinned. That can leave one cell's modulus a fifth too high. The moduli are Voigt's averages, an upper bound. Neighbours are counted within 0.4 Å of the sum of their covalent radii but not across four-membered rings, and their means are over the atoms. The mean bond length averages each kind of bond's median. The formation energy is from the elements' crystals and molecules, whose runs had their own cutoff and k-meshes, with no correction. The electrons' responses are plain r²SCAN's. The spectrum is of independent electrons on a finer mesh, with the empty bands raised by HSE06's shift. Tauc's line is fitted where α is 100,000 to 400,000 per cm. The index is at 1550 nm, from that spectrum alone. The index leaves out the defects' absorption, below the Tauc gap or under 0.25 eV in r²SCAN. A nearly gapless cell's index can be a fifth from the others'.", "check_against_measurements": {"summary": "Against measurements on chalcogenide films and glasses, this method's mean error, and its root-mean-square error in a change, were: density 3% low and 4% (32 cases, and 1 with no value); Young's modulus 14% low and 20% (32 cases); index 7% high and 11% (18 cases); dielectric constant κ 4% high and 24% (8 cases, and 2 with no value); Tauc gap 22% low and 29% (27 cases). Over amorphous materials of all sorts, they were 1% high and 2% for 50 bond lengths, and 1% high and 13% for 53 coordination numbers. Between like materials the Tauc gap did no better than predicting no change. There were too few cases to judge dielectric constant κ. No formation energy or thermal conductivity was compared.", "properties": {"density": {"bar": "met", "least_change_taken_as_resolved": "10%"}, "Young's modulus": {"bar": "missed, with an error in a change of 20%, against a bar of 13% and 44% for predicting no change", "least_change_taken_as_resolved": "22%"}, "refractive index": {"bar": "missed, with an error in a change of 11%, against a bar of 3.5% and 22% for predicting no change", "least_change_taken_as_resolved": "13%"}, "mean bond length": {"bar": "missed, with an error in a change of 2.7% among films, against a bar of 2% and 22% for predicting no change", "least_change_taken_as_resolved": "4%"}, "mean coordination number": {"bar": "missed, with an error in a change of 13% (15% among films), against a bar of 10% and 69% for predicting no change", "least_change_taken_as_resolved": "17%"}}, "failed": {"Tauc gap, between like materials": "an error in a change of 29%, against a bar of 9% and 24% for predicting no change"}}, "atoms_in_the_cell": {"Ge": 23, "Se": 39, "Te": 38}, "density_g_per_cm3": 4.679, "youngs_modulus_gpa": 13.762, "mean_coordination": 2.46, "mean_bond_length_angstrom": 2.513, "formation_energy_ev_per_atom": -0.07, "static_dielectric_constant": 13.222, "refractive_index": 2.989, "tauc_gap_ev": 1.122, "bulk_modulus_gpa": 12.261, "shear_modulus_gpa": 5.241, "electronic_dielectric_constant": 8.425, "hse06_gap_between_levels_at_gamma_ev": 1.275, "failures": [], "structure_from_the_learned_potential": {"cubic_cell_side_angstrom": 14.953, "positions_angstrom": {"Ge": [[4.428, 2.388, 7.484], [13.391, 5.246, 8.779], [4.53, 7.719, 5.392], [0.518, 6.722, 11.613], [8.929, 11.46, 4.525], [2.309, 6.457, 3.665], [6.517, 12.494, 3.304], [10.702, 1.622, 3.157], [6.539, 5.164, 6.656], [1.237, 1.499, 8.752], [13.354, 7.941, 6.437], [12.061, 13.623, 1.467], [10.448, 10.025, 7.291], [2.131, 12.455, 14.259], [13.732, 1.721, 8.599], [10.004, 6.508, 7.554], [4.399, 4.744, 0.955], [2.763, 5.787, 13.536], [11.954, 3.681, 0.386], [1.593, 10.572, 11.765], [14.263, 1.507, 2.254], [2.924, 12.872, 2.785], [8.253, 0.058, 5.424]], "Se": [[2.862, 6.434, 11.252], [11.348, 5.679, 14.152], [3.495, 3.583, 13.985], [12.834, 1.914, 10.803], [13.7, 0.065, 0.421], [0.431, 12.485, 12.585], [5.295, 3.368, 9.471], [14.277, 4.75, 10.935], [6.715, 11.366, 5.397], [1.114, 1.034, 3.73], [11.413, 6.365, 9.478], [10.508, 3.797, 2.276], [10.442, 9.75, 4.928], [10.027, 13.39, 5.382], [5.619, 3.228, 5.601], [12.821, 1.175, 4.118], [6.731, 6.887, 5.053], [2.876, 6.131, 5.958], [12.711, 9.688, 7.907], [6.62, 14.838, 3.681], [1.127, 12.116, 1.424], [2.662, 4.383, 2.566], [2.866, 11.04, 9.789], [9.371, 2.1, 5.043], [4.838, 11.843, 1.805], [14.921, 6.641, 7.653], [14.573, 8.937, 4.653], [0.506, 6.42, 13.976], [3.714, 8.359, 3.255], [13.02, 3.495, 7.222], [8.447, 11.595, 2.223], [8.686, 4.54, 7.494], [8.829, 8.492, 8.116], [2.144, 2.918, 7.093], [12.922, 12.519, 3.386], [9.965, 14.698, 1.922], [3.186, 10.394, 13.553], [4.224, 6.962, 0.02], [4.763, 9.038, 7.368]], "Te": [[8.222, 14.263, 11.83], [6.652, 4.037, 1.803], [4.878, 14.76, 7.71], [2.704, 11.726, 5.097], [7.597, 0.419, 7.893], [8.696, 3.128, 13.739], [14.725, 6.811, 3.208], [10.048, 11.44, 10.985], [0.48, 13.019, 6.111], [11.121, 1.664, 13.923], [11.513, 6.39, 5.439], [3.92, 14.631, 11.388], [12.672, 14.547, 7.606], [9.369, 8.076, 12.262], [3.495, 14.682, 14.147], [12.692, 10.284, 2.011], [9.728, 12.32, 8.269], [11.74, 13.562, 11.567], [13.771, 13.201, 9.781], [10.38, 2.062, 10.052], [8.124, 9.364, 14.267], [4.961, 5.769, 8.67], [5.359, 8.744, 11.186], [14.485, 3.79, 1.042], [6.658, 1.542, 12.538], [1.925, 1.78, 11.198], [6.182, 12.466, 12.474], [2.331, 8.987, 8.32], [14.565, 9.052, 10.969], [9.797, 4.371, 11.395], [7.253, 6.734, 10.988], [11.731, 7.303, 1.155], [3.251, 0.524, 2.51], [7.498, 6.825, 0.648], [11.717, 11.676, 14.744], [6.782, 10.87, 10.259], [9.315, 7.274, 2.583], [1.835, 13.947, 8.341]]}}, "structure_relaxed_by_dft": {"cubic_cell_side_angstrom": 15.047, "positions_angstrom": {"Ge": [[4.477, 2.49, 7.578], [13.511, 5.299, 8.762], [4.508, 7.805, 5.396], [0.688, 6.622, 11.588], [8.947, 11.56, 4.638], [2.342, 6.447, 3.64], [6.534, 12.642, 3.406], [10.807, 1.612, 3.258], [6.627, 5.291, 6.708], [1.236, 1.596, 8.82], [13.511, 8.042, 6.415], [12.127, 13.634, 1.586], [10.608, 10.136, 7.34], [2.086, 12.453, 14.321], [13.807, 1.769, 8.664], [10.148, 6.645, 7.635], [4.487, 4.645, 0.983], [2.857, 5.712, 13.639], [11.969, 3.689, 0.432], [1.643, 10.595, 11.765], [14.348, 1.455, 2.295], [2.924, 12.943, 2.769], [8.306, 0.059, 5.521]], "Se": [[3.043, 6.344, 11.351], [11.42, 5.693, 14.308], [3.56, 3.498, 14.109], [12.814, 1.959, 10.838], [13.745, 15.04, 0.505], [0.31, 12.325, 12.718], [5.35, 3.506, 9.553], [14.501, 4.712, 10.851], [6.723, 11.532, 5.519], [1.134, 1.065, 3.76], [11.596, 6.463, 9.529], [10.606, 3.801, 2.39], [10.382, 9.771, 4.992], [10.082, 13.497, 5.443], [5.717, 3.308, 5.701], [12.937, 1.137, 4.189], [6.754, 7.024, 5.104], [2.915, 6.156, 5.94], [12.922, 9.859, 7.835], [6.641, 14.988, 3.799], [1.176, 12.06, 1.426], [2.684, 4.366, 2.558], [2.714, 11.154, 9.714], [9.481, 2.074, 5.161], [4.901, 11.958, 1.869], [0.018, 6.644, 7.573], [14.734, 8.966, 4.573], [0.561, 6.358, 13.946], [3.736, 8.35, 3.203], [13.047, 3.525, 7.257], [8.436, 11.695, 2.336], [8.81, 4.686, 7.476], [9.042, 8.626, 8.326], [2.185, 3.074, 7.219], [12.969, 12.447, 3.464], [10.071, 14.77, 2.035], [3.266, 10.502, 13.527], [4.296, 6.887, 0.052], [4.665, 9.164, 7.33]], "Te": [[8.393, 14.4, 11.846], [6.702, 3.841, 1.792], [4.891, 14.932, 7.815], [2.677, 11.825, 5.077], [7.644, 0.413, 7.992], [8.687, 3.19, 13.74], [14.852, 6.82, 3.156], [10.228, 11.51, 11.053], [0.454, 13.139, 6.109], [11.055, 1.695, 14.026], [11.623, 6.507, 5.492], [4.052, 14.668, 11.529], [12.843, 14.609, 7.677], [9.214, 8.315, 12.481], [3.388, 14.714, 14.241], [12.886, 10.239, 2.022], [9.847, 12.396, 8.38], [11.806, 13.732, 11.635], [13.936, 13.41, 9.944], [10.379, 2.142, 10.02], [7.761, 9.388, 14.502], [5.032, 5.884, 8.689], [5.321, 8.958, 11.04], [14.511, 3.719, 1.035], [6.638, 1.454, 12.614], [1.988, 1.69, 11.274], [6.389, 12.56, 12.504], [2.217, 8.97, 8.399], [14.859, 8.927, 10.816], [9.661, 4.403, 11.354], [7.241, 6.943, 11.047], [11.731, 7.404, 1.173], [3.249, 0.488, 2.532], [7.444, 6.891, 0.742], [11.676, 11.698, 14.988], [6.643, 11.143, 10.122], [9.362, 7.262, 2.633], [1.837, 14.151, 8.302]]}}, "run_times": ["melt and quench on a learned NEP in LAMMPS, and an anneal on PET-MAD-S 1.6, 6 runs (100 atoms): 783 to 805 s each on 4 vCPUs (AMD EPYC).", "r²SCAN+rVV10 relaxation in VASP, 6 runs (100 atoms): 678 to 1,995 s each on 16 vCPUs (AMD EPYC).", "r²SCAN response to a field in VASP, 3 runs (100 atoms): 1,153 to 3,544 s each on 16 vCPUs (AMD EPYC, Intel Xeon).", "r²SCAN+rVV10 force constants in VASP, 3 runs (100 atoms): 870 to 1,087 s each on 16 vCPUs (AMD EPYC).", "r²SCAN+rVV10 elastic constants in VASP, 6 runs (100 atoms): 906 to 1,748 s each on 16 vCPUs (AMD EPYC, Intel Xeon).", "HSE06 levels in VASP, 4 runs (100 atoms): 170 to 290 s each on 16 vCPUs (Intel Xeon).", "r²SCAN optical spectrum in VASP, 4 runs (100 atoms): 424 to 1,065 s each on 16 vCPUs (AMD EPYC, Intel Xeon).", "r²SCAN response to a field in VASP, with no result: 8,743 s on 16 vCPUs (Intel Xeon)."]}